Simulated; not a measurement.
{"formula": "HgPuH2Cl8", "space_group": "P-1", "property": "band gap", "method": {"name": "HSE06, without phonons or spin–orbit coupling", "program": "dft", "known_error": "We have no test on such magnets, and in our tests on four magnetic dioxides of actinides HSE06 missed the measured gap by 0.3 eV on average."}, "notes": ["The least direct gap is taken within one spin.", "HSE06's band edges were sought on its k-mesh, at points where the ground state's bands lie at or near their edges, and where its own levels pointed to a narrower gap. So a place that symmetry doesn't fix is usually taken from those bands, and is only rough.", "Spin–orbit coupling, which is left out, splits a partly filled f shell, and may change this gap markedly.", "Coordinates of k are in the reciprocal axes of the conventional cell.", "The remaining notes are on the crystal's structure and ground state.", "A partly filled 5f shell has several states in r²SCAN, and a calculation can end in one that is up to 0.1 eV per atom above the lowest, with another gap and another ranking of the magnetic orders.", "r²SCAN puts the filled 5f levels of plutonium too high and the empty ones too low, so the real gap may be much wider than r²SCAN's, as it was by 1.5 to 2 eV in our tests of three dioxides.", "r²SCAN+rVV10 can choose the wrong magnetic order, or give one to a crystal that really has none."], "caution": "The crystal's structure or ground state is in some doubt; see the notes after the results.", "values": {"band_gap_eV": 2.47, "gap_type": "indirect, but nearly direct", "valence_top_at": "zone-boundary point k = (0.5, 0, −0.5)", "conduction_bottom_at": "near k = (0.25, 0.25, −0.33)", "least_direct_gap_eV": 2.48, "least_direct_gap_at": "zone-boundary point k = (0.5, 0, −0.5)", "band_gap_with_spin_orbit_eV": null}, "structure": {"cell": {"a": 6.11, "b": 6.464, "c": 7.617, "alpha": 90.03, "beta": 90.21, "gamma": 87.82}, "sites": [["Hg", "1a", 0, 0, 0], ["Pu", "1b", 0, 0, 0.5], ["H", "2i", 0.2655, 0.3427, 0.1896], ["Cl", "2i", 0.2411, 0.8231, 0.2518], ["Cl", "2i", 0.245, 0.8345, 0.7539], ["Cl", "2i", 0.246, 0.3103, 0.471], ["Cl", "2i", 0.2666, 0.3426, 0.0166]], "relaxed_in": "r²SCAN+rVV10", "starting_structure": "a calculated one from the Alexandria database"}, "ground_state": {"method": "r²SCAN+rVV10", "program": "dft", "energy_above_hull_meV_per_atom": 44, "band_gap_eV": 1.18, "band_gap_with_spin_orbit_eV": 1.2, "magnetic_order": "ferromagnetic", "kind_of_order_is_decided_in_this_method": false}, "notes_on_the_results": {"notes": ["Both edges belong to the majority spin.", "HSE06 with spin–orbit coupling isn't set up here for magnets. The change that the coupling makes in r²SCAN+rVV10 would leave a gap of 2.49 eV, but what it does to this partly filled shell there needn't hold in HSE06.", "The remaining notes are on the crystal's structure and ground state.", "The ground state's moments on plutonium are the spins alone, without the orbital moments that spin–orbit coupling brings. The real moments on plutonium, and their order, may be quite different, or they may vanish.", "The magnetic order is undecided, since the lowest states are too close to rank with confidence."]}, "run_times": {"this_property": ["HSE06 single point with band energies, 2 runs (12 atoms, 36 k-points, bands at 7 k-points, spin-polarised): 5.4 to 8.0 min each on 16 vCPUs (AMD EPYC).", "PBEsol+U single point, 2 runs (12 atoms, 8 k-points, spin-polarised): 11 to 17 s each on 4 vCPUs.", "PBEsol+U search for the lowest filling of the orbitals (12 atoms, 8 k-points, spin-polarised, light settings): 2.0 min on 4 vCPUs (Intel Xeon).", "Together these used 3.7 vCPU-hours."]}}